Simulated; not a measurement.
{"formula": "LaVO4", "space_group": "I4_1/amd", "property": "point defect", "of": {"defect": "Cl on O's site"}, "method": {"name": "r²SCAN supercell at one k-point, searched from several starting structures in PBEsol, relaxed in VASP, given its energies by single points in our DFT code, corrected for its size, and set against HSE06's band edges", "program": "VASP 6.6.1 for the supercells' structures, with our DFT code for their energies, our DFT code for the band edges and the permittivity, and pydefect 0.10.1 for the correction", "known_error": "Twenty donors' levels were 0.15 eV from measured ones on average, but the seven deeper than 0.1 eV were 0.4 off and the worst 1.4; formation energies were 0.5 eV off for Schottky and Frenkel pairs, nearly all in halides, and a like calculation of neutral oxygen vacancies was 0.8 eV off. All those tests but the oxygen vacancies' had VASP's energies for the supercells, and not our DFT code's. The cells weren't relaxed again in our DFT code, which would usually change the energies only slightly. A capture's relaxation and emission peak are more sensitive to that."}, "notes": ["Charges from +1 to −1 were calculated, in a supercell of 48 atoms whose images lie 9.9 Å apart. There, at one mean-value k-point, away from Γ, VASP relaxed nine defect structures with PBEsol, and then, with r²SCAN, the best at each charge that the defect held. A relaxation stops, often at its first step in the second functional, once it is predicted to gain under 4 meV more in the first or 8 meV in the second, and that gain is counted. One that runs out of steps may have up to 50 meV left. The size correction (after Kumagai and Oba) uses a static permittivity of 10.5 to 14.9 by axis.", "Only the nearest neighbours are listed, so longer bonds may be left out. In such a compound of V, HSE06's gap may be too wide as well as too narrow, and the levels' depths err with it. The edges' error also passes into the formation energies of charged states, and of those with a shallow or localised carrier.", "The remaining notes are on the crystal's structure and ground state.", "In our tests on thirteen oxides of pentavalent V, the gap in r²SCAN was from 13% narrower than the measured one to 30% wider, and more often wider."], "caution": "Some of these results are doubtful; see the notes after them.", "structure": {"origin_choice": 2, "cell": {"a": 7.468, "c": 6.543}, "sites": [["La", "4a", 0, 0.75, 0.125], ["V", "4b", 0, 0.25, 0.375], ["O", "16h", 0, 0.0731, 0.2088]], "relaxed_in": "r²SCAN", "starting_structure": "a calculated one from the Materials Project"}, "values": {"host_band_gap_eV": 4.58, "stable_charges": [1, 0], "transition_levels": [{"charges": "+1/0", "above_valence_band_eV": 3.22, "below_conduction_band_eV": 1.36}], "formation_energy_with_fermi_level_at_valence_band_top_eV": {"+1": -1.35, "0": 1.88}, "formation_energy_with_fermi_level_in_mid_gap_eV": 0.95, "growth_for_these_energies": {"favours_the_defect": "most", "chemical_potentials_from_elements_at_0_K_eV": {"Cl": -1.78, "O": -2.88}, "in_equilibrium_with": ["solid V₃O₅ from the Materials Project", "solid LaOCl from the Materials Project", "solid La₃VO₄Cl₆ (structure by analogy)"]}, "unpaired_electrons": {"+1": 0, "0": 1}, "capture_of_a_carrier": {"charge_before": 0, "captures": "hole", "zero_phonon_line_eV": 3.22, "relaxation_energy_eV": 0.98, "mean_phonon_energy_meV": 79, "huang_rhys_factor": null, "classical_barrier_to_nonradiative_capture_eV": null, "emission_peak_if_radiative_eV": 2.25, "emission_width_at_300_K_eV": 0.69}}, "ground_state": {"method": "r²SCAN", "program": "our DFT code", "energy_above_hull_meV_per_atom": 0, "magnetic_order": "none"}, "notes_on_the_results": {"notes": ["Aligned by the mean electrostatic potential, HSE06's valence-band top lies 0.67 eV below r²SCAN's, and its conduction-band bottom 0.49 eV above r²SCAN's, whose gap is 3.42 eV with the supercell's settings. Unless it is said below, a deep level stays put while those edges move, so its depth changes by that edge's shift.", "The formation energies and levels are from single points in our DFT code with r²SCAN, at the same k-point, on the structures that VASP relaxed: the perfect cell's and the defect's at charges of +1, 0 and −1. The elements' energies are our DFT code's too, as the chemical potentials are. The structures, the spins, the orbitals that decide which states count and the relaxation that follows a capture are VASP's. So are r²SCAN's own gap and band edges above, and the energy by which the perfect crystal traps a carrier, which therefore compares only roughly with the energies here.", "At a charge of +1, it has 1 V at 2.14 Å and 2 La at 2.75 to 2.90 Å, where O had 1 V at 1.71 Å and 2 La at 2.47 to 2.55 Å, and lies 0.3 Å off the site. At a charge of 0, with one unpaired electron and 89% of the atoms' spin on one V, it has 1 V at 2.24 Å and 2 La at 2.75 to 2.91 Å, where O had 1 V at 1.71 Å and 2 La at 2.47 to 2.55 Å, and lies 0.6 Å off the site.", "At a charge of 0 the defect can capture a hole from the valence-band top, which frees 3.22 eV. The atoms then move, by 3.8 amu^½ Å in mass-weighted distance, and give 0.98 eV to phonons, so the emission peaks at 2.25 eV. Of that relaxation, 0.33 eV is the correction for the cell's size, mostly for the ions' polarisation beyond it. The motion and its forces are only those within the cell. By the forces that set off that motion, the phonons' mean energy is 79 meV. That makes the band 0.65 eV wide at half its height in the cold, and 0.69 eV at 300 K. The classical barrier to capture and the Huang–Rhys factor are too sensitive to the small forces that were left on the initial structure to be given. Any error in HSE06's gap passes into these energies. Stiff modes rule the phonons' mean energy, and far softer ones the atoms' motion, so a Huang–Rhys factor made from that energy couldn't be trusted. The hole is taken from its band's edge, though by this method it first traps itself in this crystal, by 0.40 eV, which would lower the zero-phonon line by as much. In our tests in GaN, this method's emission peaks were 0.15 to 0.9 eV too low.", "With the Fermi level at the valence-band top, the formation energy is 7.60 eV at a charge of −1. By these runs that charge is never stable, and in a larger cell the defect may not keep it.", "Cl₂ and O₂ are taken as no richer than at 1000 K and 1 bar, and all else is at 0 K. With the Fermi level less than 1.35 eV above the valence-band top its energy is below zero, so it would form until it had pushed the Fermi level back."]}, "run_times": {"this_property": ["Our DFT code, r²SCAN single point, 5 runs: from 4 s (12 atoms, 45 k-points) to 70 s (48 atoms, 1 k-point) on 4 vCPUs, summing to 2.5 min.", "Our DFT code, HSE06 single point with band energies (12 atoms, 3×3×3 k-mesh, bands at 1 k-point): 13 s on 16 vCPUs (AMD EPYC).", "Our DFT code, r²SCAN single point with band energies (12 atoms, 5×5×5 k-mesh, bands at 4 k-points): 5 s on 4 vCPUs (AMD EPYC).", "Our DFT code, r²SCAN DFPT Γ-point phonons, permittivity and Born charges with their ground state (12 atoms, 45 k-points, 45-point k-mesh for the density and further k-points of its own for the field's response): 10 s on 16 vCPUs (AMD EPYC).", "pydefect, finite-size charge corrections, 10 runs: 2 to 3 s each on 4 vCPUs (AMD EPYC), summing to 22 s.", "Its runs, timed or not, include those on the perfect crystal, and any on an element, but not those behind its hull of competing phases."]}}